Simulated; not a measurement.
{"formula": "Na4U3ZrN8", "space_group": "R-3m", "property": "relaxed structure and formation energy", "method": {"name": "r²SCAN", "program": "dft", "known_error": "On compounds of Pa to Cm in our tests, with or without rVV10, it missed over 50 measured formation enthalpies by 0.07 to 0.08 eV per atom and 147 volumes by 2.2% on average. Its competing phases and elements may have used any of our builds. Put on one zero, their energies agreed within 0.13 meV per atom in nine of ten, but about one magnetic run in fifty ended in another state."}, "notes": ["A learned potential took the relaxation's first steps, and DFT finished it. No distortion of lower symmetry was looked for, except any that an order of spins or orbitals brings, so the crystal may be unstable against one.", "The values with spin–orbit coupling rest on a further run, with no atom moved and the spins started along c. All the others leave it out. With Pa to Cm we haven't tested the coupling's effect on the formation energy against measurement, and it can differ much between functionals and between programs.", "The hull is built from a list of measured and predicted phases of these elements, in the same method. Most of those were relaxed by a learned potential and then loosely by DFT, which in a few left the potential's cell as it was.", "In our tests the cohesive energies of 22 transition metals missed by 0.4 eV per atom on average, and a compound carries its elements' errors in proportion.", "In our tests the cohesive energies of Th to Cm missed by up to 1 eV per atom.", "A label such as Na1 counts that element's sites, in the structure's order.", "The formation energy is relative to bcc Na, α-U, ω-Zr (lower in r²SCAN than its usual form) and N₂ molecules.", "Our list of phases has no other structure of this formula, so none was compared.", "A partly filled 5f shell has several states in r²SCAN, and a calculation can end in one that is up to 0.1 eV per atom above the lowest, with another gap and another ranking of the magnetic orders. In our tests against measurement, r²SCAN bound U₂N₃ too strongly, by 0.12 to 0.15 eV per atom, though it had UN's formation energy right.", "The moments on uranium are the spins alone, without the orbital moment, which opposes the spin and is usually as large or larger. The real moments on uranium, and their order, may be quite different, or they may vanish.", "Uranium has no stable isotope, so this crystal is radioactive.", "Whether the band gap is direct is left open, since the calculated cell, of 32 atoms, is nearly 8 copies of a smaller one, whose bands it folds together. r²SCAN puts the filled 5f levels of uranium too high and the empty ones too low, so the real gap may be much wider than r²SCAN's.", "Its two gaps alone don't show whether spin–orbit coupling has inverted the bands.", "With spin–orbit coupling a gap in r²SCAN is usually too narrow, unless the bands are inverted, so it needn't be nearer the real one than the gap without.", "r²SCAN can choose the wrong magnetic order, or give one to a crystal that really has none."], "values": {"formation_energy_eV_per_atom": -1.281, "energy_above_hull_meV_per_atom": 6, "cohesive_energy_eV_per_atom": 5.32, "band_gap_eV": 0.56, "density_g_per_cm3": 7.25, "volume_Å3_per_atom": 14.46, "magnetic_order": "antiferromagnetic", "kind_of_order_is_decided_in_this_method": true, "net_moment_μB_per_formula_unit": 0.0, "formation_energy_with_spin_orbit_eV_per_atom": -1.316, "band_gap_with_spin_orbit_eV": 0.36, "dimensions_of_bonding": 3, "is_polar": false, "nearest_neighbours_Å": {"U–N": 2.24, "Zr–N": 2.26, "Na–N": 2.65}, "neighbours": {"Na1": "6 N at 2.65 Å [NaN₆ octahedron, angles 80 to 100°]", "Na2": "6 N (2 at 2.66 and 4 at 2.67 Å) [NaN₆ octahedron, angles 81 to 99°]", "U": "6 N (4 at 2.24 and 2 at 2.25 Å), 4 U at 3.44 Å, 2 Zr at 3.44 Å and 6 Na at 3.45 Å [UN₆ octahedron, angles 80 to 100°]", "Zr": "6 N at 2.26 Å, 6 U at 3.44 Å and 6 Na at 3.45 Å [ZrN₆ octahedron, angles 80 to 100°]", "N1": "3 U at 2.25 Å and 3 Na at 2.66 Å", "N2": "2 U at 2.24 Å, 1 Zr at 2.26 Å and 3 Na (1 at 2.65 and 2 at 2.67 Å)"}, "shortest_distances_of_other_pairs_Å": {"Na–Na": 3.44}, "lowest_mixture_of_other_formulas": [{"formula": "Na3U2ZrN6", "space_group": "C2/m", "share_of_atoms": 0.75, "formation_energy_eV_per_atom": -1.292, "structure_is_from": "Alexandria"}, {"formula": "NaUN2", "space_group": "R-3m", "share_of_atoms": 0.25, "formation_energy_eV_per_atom": -1.274, "structure_is_from": "Alexandria"}], "energy_above_that_mixture_meV_per_atom": 6}, "structure": {"cell": {"a": 6.886, "c": 16.895}, "sites": [["Na", "3a", 0, 0, 0], ["Na", "9e", 0.5, 0, 0], ["U", "9d", 0.5, 0, 0.5], ["Zr", "3b", 0, 0, 0.5], ["N", "6c", 0, 0, 0.2291], ["N", "18h", 0.1649, 0.8351, 0.1049]], "relaxed_in": "r²SCAN", "before_relaxation": {"source": "a calculated one from the Alexandria database", "space_group": "R-3m", "cell": {"a": 6.903, "c": 17.079}, "sites": [["Na", "3a", 0, 0, 0], ["Na", "9e", 0.5, 0, 0], ["U", "9d", 0.5, 0, 0.5], ["Zr", "3b", 0, 0, 0.5], ["N", "6c", 0, 0, 0.2282], ["N", "18h", 0.1637, 0.8363, 0.1052]]}}, "notes_on_the_results": {"notes": ["Through its 6 N, Na1 shares edges with 6 Na and 6 U, and corners with 6 Zr. Through its 6 N, Na2 shares edges with 6 Na, 4 U and 2 Zr, and corners with 6 U. Through its 6 N, U shares edges with 6 Na, 4 U and 2 Zr, and corners with 6 Na. Through its 6 N, Zr shares edges with 6 Na and 6 U, and corners with 6 Na.", "The relaxed crystal is itself among the listed phases, one from Alexandria.", "In its magnetic order, a distortion strains the crystal by up to 0.3% and shifts atoms by up to 0.05 Å, which is averaged out in the structure that is given. Before that averaging, 1/3 of U has 6 N (4 at 2.20 and 2 at 2.22 Å) and 2/3 has 6 N (2 at 2.24 and 4 at 2.27 Å)."]}, "run_times": {"relaxation_and_ground_state": ["The learned potential PET-OMat, first guess at the structure, which DFT may not use (16 atoms): 12 s on 4 vCPUs (Intel Xeon).", "r²SCAN single point, 3 runs (16 atoms): from 6 s (5×5×5 k-mesh, light settings) to 19 s (5×5×5 k-mesh, spin-polarised, light settings) on 4 vCPUs, summing to 34 s.", "r²SCAN single point, 10 runs (spin-polarised): from 9 s (16 atoms, 196 k-points, light settings) to 96 s (32 atoms, 108 k-points, light settings) on 16 vCPUs (Intel Xeon), summing to 8.0 min.", "r²SCAN relaxation, 8 runs (spin-polarised): from 88 s (16 atoms, 6×6×6 k-mesh, 6 steps) to 28 min (32 atoms, 96 k-points, 10 steps) on 16 vCPUs, summing to 79 min.", "r²SCAN single point with band energies, 3 runs (32 atoms, spin-polarised): from 43 s (30 k-points, bands at 11 k-points) to 7.7 min (512 k-points, bands at 98 k-points) on 16 vCPUs (Intel Xeon), summing to 15 min.", "r²SCAN+SOC single point with band energies, 2 runs (32 atoms, 30 k-points): 1.7 min (with a search for the band edges over many further k-points) and 1.8 min (bands at 11 k-points) on 16 vCPUs (Intel Xeon).", "Together these used 28 vCPU-hours."]}}